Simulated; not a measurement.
{"material": "P6/mmm YGa₂(11-20) on Fm-3m Ag(110)", "family": "joints between two conductors", "design": {"substrate": "Ag", "film": "YGa2", "fit": 1}, "method": "One abrupt interface between two stoichiometric slabs in vacuum, at 0 K, with the film strained to the substrate. Indices are on the axes of each space group's standard setting. Each crystal was relaxed beforehand in r²SCAN+rVV10 in VASP. The learned potential PET-MAD ranked its faces and endings, and with D3 chose the arrangement, and but for magnetic metals and some other magnets set the film's thinning and inner displacements and each slab's far face, which DFT holds as they are. r²SCAN+rVV10 in our DFT code (PAW, 480 eV, dipole correction) relaxed up to 6 Å on each side of the interface, and the same atoms of each slab alone, for up to three pairs of endings. The values are those of the pair with the highest work of separation less the cost of its two cuts, which is the potential's less what the bare slabs gain in DFT.", "check_against_measurements": {"summary": "The works were compared with published values for 30 pairs. The 6 pairs of solid elements, whose values rest on estimated surface energies, were 0.27 J/m² off (root mean square), but the 24 of a metal on a carbide, nitride or boride, mostly measured as liquid drops and then raised by 28% (the median by which the solid metals' calculated surface energies exceed their liquids' measured surface tensions), were 1.3 J/m² too high on average, and their differences hardly beat predicting none (1.15 against 1.26 J/m²). The work functions of 41 faces, nearly all of elements, were 0.31 eV off, and 0.11 eV too low on average. Works between other compounds, and the distance, are unchecked. About a fifth of the library was added after this comparison: most of its magnets, ordered alloys and semimetals, every crystal of over 24 atoms, and those with Pr, Nd or a noble gas.", "properties": {"work of separation": {"bar": "missed, with an error in a change of 1.18 J/m², against a bar of 0.45 and 1.44 for predicting no change", "least_change_taken_as_resolved": "1.45 J/m²"}, "contact potential": {"bar": "missed, with an error in a change of 0.41 eV, against a bar of 0.30 and 0.82 for predicting no change", "least_change_taken_as_resolved": "0.45 eV"}}}, "warnings": ["Nothing tests how far the two crystals would react in time, or whether this interface could be grown. Other faces, endings or oxygen contents can give very different values."], "substrate": {"formula": "Ag", "space_group": "Fm-3m", "lattice_lengths_A": [4.083, 4.083, 4.083], "face": "(110)", "cells_in_the_ending": 1, "outer_planes_before_relaxing": "Ag, Ag at 1.4 Å, Ag at 2.9 Å", "bare_work_function_eV": 4.26}, "film": {"formula": "YGa2", "space_group": "P6/mmm", "lattice_lengths_A": [4.164, 4.164, 4.111], "face": "(11-20)", "cells_in_the_ending": 1, "outer_planes_before_relaxing": "YGa₂, YGa₂ at 2.1 Å", "on_the_relaxed_bare_face": "each element's outermost atom lies at a depth of 0.0 Å for Ga and 0.3 Å for Y", "note": "The lattice lengths are the unstrained crystal's, and the bare levels the strained film's.", "bare_work_function_eV": 4.46}, "fit": "2 cells of YGa₂(11-20) on 5 of Ag(110), with [0001] along [001], in 58.9 Å² and 76 atoms; the film is strained by +0.1% and −0.7% in the plane and +0.3% along its normal", "values": {"work_of_separation_J_per_m2": 2.0, "shortest_distance_across_A": 2.53, "contact_potential_eV": 0.2}, "standard_errors": {}, "definitions": {"work_of_separation_J_per_m2": "The energy to part the interface into two relaxed slabs, with the film still strained.", "shortest_distance_across_A": "The shortest distance between an atom of the substrate and one of the film.", "contact_potential_eV": "The film's work function less the substrate's, on the bare faces that join."}, "search": ["the learned potential PET-MAD, with D3's dispersion, relaxed 32 placings, and has a work of separation of 2.08 J/m² for this one", "YGa₂ ends, before relaxing and in one cell of its face, in YGa₂, YGa₂ at 2.1 Å"], "other_endings": [], "bonding": "shortest distance across 2.53 Å (Ga–Ag, the film's atom first); contacts within 1.17 times their covalent radii and 0.7 Å of both atoms' shortest: Ga–Ag 17.0 per nm² at 2.53–2.79 Å, Y–Ag 8.5 per nm² at 2.80–3.32 Å", "structure": {"cell_A": [[0.0, 4.083, 0.0], [-14.434, 0.0, 0.0], [0.0, 0.0, 35.84]], "symbols": "Ag Ag Ag Ag Ag Ag Ag Ag Ag Ag Ag Ag Ag Ag Ag Ag Ag Ag Ag Ag Ag Ag Ag Ag Ag Ag Ag Ag Ag Ag Ag Ag Ag Ag Ag Ag Ag Ag Ag Ag Y Ga Ga Y Ga Ga Y Ga Ga Y Ga Ga Y Ga Ga Y Ga Ga Y Ga Ga Y Ga Ga Y Ga Ga Y Ga Ga Y Ga Ga Y Ga Ga", "substrate_atoms": 40, "positions_from_the_learned_potential_A": [[-10.1, 2.04, 6.6], [-11.54, 0.0, 7.93], [-10.1, 2.04, 9.43], [-11.55, 0.0, 10.85], [-10.1, 2.03, 12.27], [-11.55, 4.0, 13.75], [-10.17, 1.92, 15.09], [-11.55, 0.7, 17.33], [-7.22, 2.04, 6.6], [-8.66, 0.0, 7.93], [-7.21, 2.04, 9.43], [-8.66, 0.0, 10.85], [-7.19, 2.04, 12.31], [-8.63, 4.06, 13.67], [-7.25, 2.06, 15.27], [-8.95, 3.91, 16.4], [-4.33, 2.04, 6.6], [-5.77, 0.0, 7.93], [-4.33, 2.04, 9.43], [-5.77, 0.0, 10.85], [-4.33, 2.07, 12.34], [-5.77, 0.05, 13.8], [-4.34, 2.17, 15.27], [-5.81, 0.2, 16.71], [-1.44, 2.04, 6.6], [-2.88, 0.0, 7.93], [-1.44, 2.04, 9.43], [-2.89, 0.0, 10.85], [-1.48, 2.05, 12.31], [-2.89, 0.05, 13.81], [-1.42, 2.06, 15.27], [-2.85, 0.2, 16.71], [-12.99, 2.04, 6.6], [-14.43, 0.0, 7.93], [-12.99, 2.04, 9.43], [-14.43, 0.0, 10.85], [-13.0, 2.02, 12.27], [-0.04, 4.07, 13.67], [-12.93, 1.93, 15.1], [-14.15, 3.93, 16.4], [-4.34, 0.65, 28.95], [-6.68, 2.69, 29.24], [-2.0, 2.7, 29.23], [-0.73, 0.65, 26.96], [-3.1, 2.69, 26.97], [-5.58, 2.69, 26.97], [-4.34, 0.65, 24.85], [-6.74, 2.69, 24.83], [-1.94, 2.7, 24.83], [-0.73, 0.65, 22.73], [-3.14, 2.66, 22.73], [-5.54, 2.66, 22.73], [-4.34, 0.6, 20.55], [-6.72, 2.71, 20.64], [-1.96, 2.71, 20.64], [-7.97, 0.7, 18.87], [-3.1, 2.4, 18.39], [-5.59, 2.4, 18.39], [-11.55, 0.65, 28.95], [-13.9, 2.69, 29.24], [-9.21, 2.7, 29.23], [-7.95, 0.65, 26.96], [-10.32, 2.69, 26.97], [-12.8, 2.69, 26.97], [-11.56, 0.65, 24.85], [-13.96, 2.69, 24.83], [-9.16, 2.7, 24.83], [-7.95, 0.65, 22.74], [-10.36, 2.69, 22.76], [-12.75, 2.71, 22.75], [-11.56, 0.7, 20.64], [-13.92, 2.72, 20.66], [-9.19, 2.73, 20.67], [-0.72, 0.69, 18.87], [-10.25, 2.73, 18.4], [-12.87, 2.72, 18.39]], "relaxed_positions_A": [[-10.1, 2.04, 6.6], [-11.54, 0.0, 7.93], [-10.1, 2.04, 9.43], [-11.55, 0.0, 10.85], [-10.09, 2.02, 12.28], [-11.55, 3.99, 13.72], [-10.18, 1.91, 15.08], [-11.55, 0.7, 17.35], [-7.22, 2.04, 6.6], [-8.66, 0.0, 7.93], [-7.21, 2.04, 9.43], [-8.66, 0.0, 10.85], [-7.18, 2.05, 12.32], [-8.62, 4.07, 13.67], [-7.25, 2.06, 15.29], [-8.98, 3.9, 16.4], [-4.33, 2.04, 6.6], [-5.77, 0.0, 7.93], [-4.33, 2.04, 9.43], [-5.77, 0.0, 10.85], [-4.33, 2.07, 12.35], [-5.77, 0.05, 13.8], [-4.33, 2.18, 15.28], [-5.81, 0.2, 16.72], [-1.44, 2.04, 6.6], [-2.88, 0.0, 7.93], [-1.44, 2.04, 9.43], [-2.89, 0.0, 10.85], [-1.48, 2.05, 12.32], [-2.9, 0.05, 13.8], [-1.42, 2.06, 15.29], [-2.86, 0.2, 16.72], [-12.99, 2.04, 6.6], [-14.43, 0.0, 7.93], [-12.99, 2.04, 9.43], [-14.43, 0.0, 10.85], [-13.01, 2.02, 12.28], [-0.05, 4.07, 13.67], [-12.93, 1.91, 15.08], [-14.12, 3.91, 16.4], [-4.34, 0.63, 28.97], [-6.68, 2.68, 29.26], [-2.0, 2.68, 29.26], [-0.73, 0.63, 26.98], [-3.1, 2.68, 26.99], [-5.58, 2.67, 26.99], [-4.34, 0.64, 24.88], [-6.74, 2.68, 24.86], [-1.94, 2.68, 24.86], [-0.73, 0.65, 22.77], [-3.15, 2.67, 22.76], [-5.53, 2.67, 22.76], [-4.34, 0.57, 20.56], [-6.71, 2.66, 20.67], [-1.97, 2.66, 20.67], [-7.96, 0.67, 18.86], [-3.09, 2.4, 18.41], [-5.59, 2.4, 18.41], [-11.56, 0.63, 28.97], [-13.9, 2.68, 29.26], [-9.22, 2.68, 29.26], [-7.95, 0.63, 26.98], [-10.32, 2.68, 26.99], [-12.8, 2.67, 26.99], [-11.56, 0.64, 24.88], [-13.96, 2.68, 24.86], [-9.16, 2.68, 24.86], [-7.95, 0.65, 22.77], [-10.37, 2.69, 22.78], [-12.75, 2.69, 22.78], [-11.56, 0.67, 20.66], [-13.92, 2.7, 20.69], [-9.2, 2.7, 20.69], [-0.72, 0.67, 18.86], [-10.25, 2.73, 18.43], [-12.86, 2.72, 18.42]], "largest_force_eV_per_A": 0.033}, "run_times": ["structure search with the learned potential PET-MAD and D3 (76 atoms): 168 s on 16 vCPUs (AMD EPYC).", "r²SCAN+rVV10 relaxation of a slab in our DFT code, 3 runs (36 to 76 atoms): 21 to 134 s each on 16 vCPUs (AMD EPYC).", "r²SCAN+rVV10 single point of a slab in our DFT code, 3 runs (36 to 76 atoms): 23 to 130 s each on 16 vCPUs (AMD EPYC)."]}